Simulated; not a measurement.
{"formula": "Cr3NiAs4", "space_group": "P2/m", "property": "orbital make-up of the electronic states", "method": {"name": "r²SCAN, with Löwdin's projections of the states", "program": "our DFT code", "known_error": "In our tests on 61 crystals, our DFT code and VASP agreed within 0.05 eV on a centre and 1 point on a share nine times in ten, but another choice of orbitals often changes a share by 10 to 60% of itself, and typically moves a centre by 0.1 eV, or by 0.3 for an early metal's d and 0.7 for a metal's p."}, "notes": ["Our DFT code projects the states on free atoms' orbitals, made orthogonal by Löwdin's method, and our own script averages over energy, so counts and shares are approximate.", "A shell's centre is the mean energy of the middle 80% of its filled states, over all its element's atoms, and its marks are the means around their 10% and 90% points. Its count includes its share of the bonds, so a formally empty shell has one too.", "Energies are from the Fermi level, and states are counted down to −12 eV, or −17 for Cr 3d, As 4s and As 4p. A shell may have gaps between its marks, so its centre is a mean and needn't be a level. Weight in a distant band can pull a mark far out, and the centre too.", "Densities of states are of both spins, and are converged to about 5%, except beside narrow peaks and in dips. Those at the Fermi level are averaged over about 0.1 eV, so beside a steep edge they take in its tail.", "The rest of the states lies in shells that aren't named, such as most elements' outer s, or in no orbital, as between the atoms. Most metals' empty p shells aren't projected on, so their neighbours' counts and shares take in part of that weight.", "The remaining notes are on the crystal's structure and ground state.", "r²SCAN puts the magnetic metals Cr, Fe and Co too low in energy beside many of their compounds, so one that has been made can seem unstable, most of all where that element is among its competing phases.", "r²SCAN can give a metal moments that are too large, or that the real one lacks, and can choose the wrong order.", "r²SCAN's large moments on Cr made several metals' volumes over 5% too large in our tests."], "structure": {"cell": {"a": 5.379, "b": 3.711, "c": 6.485, "beta": 90.07}, "sites": [["Cr", "1a", 0, 0, 0], ["Cr", "1d", 0.5, 0, 0], ["Cr", "1f", 0, 0.5, 0.5], ["Ni", "1h", 0.5, 0.5, 0.5], ["As", "2m", 0.2678, 0, 0.3367], ["As", "2n", 0.2553, 0.5, 0.8296]], "relaxed_in": "r²SCAN", "starting_structure": "a calculated one, made by putting other elements into a structure from the Materials Project or the Crystallography Open Database and relaxing it with the learned potential PET-OMat"}, "values": {"filled_shells": {"Cr 3d": {"electrons_per_atom": 5.0, "centre_eV": -2.36, "lower_mark_eV": -5.1, "upper_mark_eV": -0.9}, "Ni 3d": {"electrons_per_atom": 8.7, "centre_eV": -2.68, "lower_mark_eV": -4.3, "upper_mark_eV": -1.3}, "As 4s": {"electrons_per_atom": 1.6, "centre_eV": -11.41, "lower_mark_eV": -12.6, "upper_mark_eV": -8.2}, "As 4p": {"electrons_per_atom": 3.8, "centre_eV": -3.56, "lower_mark_eV": -5.7, "upper_mark_eV": -1.2}}, "states_at_the_fermi_level_per_eV_per_atom": 0.26, "mean_states_per_eV_per_atom_in_ranges_from_the_fermi_level": {"−1.5 to 0 eV": 0.61, "−0.3 to 0 eV": 0.34, "0 to 0.3 eV": 0.24, "0 to 1.5 eV": 0.54}, "shares_at_the_fermi_level_percent": {"As 4p": 42, "Cr 3d": 38, "Ni 3d": 12, "As 4s": 3, "the rest": 4}, "states_at_the_fermi_level_per_eV_per_atom_of_its_element": {"Cr 3d": 0.26, "Ni 3d": 0.25, "As 4s": 0.017, "As 4p": 0.22}}, "ground_state": {"method": "r²SCAN", "program": "our DFT code", "energy_above_hull_meV_per_atom": 35, "magnetic_order": "ferrimagnetic"}, "notes_on_the_results": {"notes": ["Within 1.5 eV of the Fermi level the density of states, per eV and atom and averaged over about 0.1 eV, is highest (1.32) at the lower end of that range. Within 1.5 eV of the Fermi level it is lowest (0.22) at +0.15 eV.", "The remaining notes are on the crystal's structure and ground state.", "The crystal's relaxation began in space group Pm with 8 atoms in the primitive cell, and ended within 0.03 Å of the higher symmetry of space group P2/m."]}, "run_times": {"this_property": ["Our DFT code, r²SCAN single point with density of states (8 atoms, 420 k-points, 2,160-point k-mesh for the density of states, spin-polarised): 68 s on 16 vCPUs (AMD EPYC)."]}}